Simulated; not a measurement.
{"formula": "YSe2", "space_group": "P2_1/c", "property": "orbital make-up of the electronic states", "method": {"name": "r²SCAN, with Löwdin's projections of the states", "program": "our DFT code", "known_error": "In our tests on 61 crystals, our DFT code and VASP agreed within 0.05 eV on a centre and 1 point on a share nine times in ten, but another choice of orbitals often changes a share by 10 to 60% of itself, and typically moves a centre by 0.1 eV, or by 0.3 for an early metal's d and 0.7 for a metal's p."}, "notes": ["Our DFT code projects the states on free atoms' orbitals, made orthogonal by Löwdin's method, and our own script averages over energy, so counts and shares are approximate.", "A shell's centre is the mean energy of the middle 80% of its filled states, over all its element's atoms, and its marks are the means around their 10% and 90% points. Its count includes its share of the bonds, so a formally empty shell has one too.", "Energies are from the valence-band top, and states are counted down to −17 eV. A shell may have gaps between its marks, so its centre is a mean and needn't be a level. Weight in a distant band can pull a mark far out, and the centre too.", "The shares of the highest filled and the lowest empty state are means over any states that are degenerate with them. Those within 0.3 eV can differ, since a flatter band nearby can outweigh that state.", "The rest of the states lies in shells that aren't named, such as most elements' outer s, or in no orbital, as between the atoms. Most metals' empty p shells aren't projected on, so their neighbours' counts and shares take in part of that weight.", "The d shell of Y is wide enough to take in part of the neighbours' states, so its weight in the filled states can be too high.", "These states are calculated without spin–orbit coupling, which would split Se 4p."], "caution": "The crystal's structure or ground state is in some doubt; see the notes after the results.", "values": {"filled_shells": {"Y 4d": {"electrons_per_atom": 1.8, "centre_eV": null, "lower_mark_eV": null, "upper_mark_eV": -1.9}, "Se 4p": {"electrons_per_atom": 4.5, "centre_eV": -3.35, "lower_mark_eV": -5.7, "upper_mark_eV": -1.5}}, "shares_within_0.3_eV_of_the_valence_band_top_percent": {"Se 4p": 87, "Y 4d": 7, "the rest": 7}, "shares_within_0.3_eV_of_the_conduction_band_bottom_percent": {"Y 4d": 88, "Se 4p": 5, "the rest": 7}, "shares_of_the_highest_filled_state_percent": {"Se 4p": 86, "Y 4d": 7, "the rest": 6}, "shares_of_the_lowest_empty_state_percent": {"Y 4d": 93, "the rest": 7}}, "structure": {"cell": {"a": 8.275, "b": 4.084, "c": 8.26, "beta": 90.18}, "sites": [["Y", "4e", 0.2256, 0.221, 0.3733], ["Se", "4e", 0.1299, 0.742, 0.1255], ["Se", "4e", 0.4973, 0.6867, 0.3807]], "relaxed_in": "r²SCAN", "starting_structure": "a calculated one from the Alexandria database"}, "ground_state": {"method": "r²SCAN", "program": "our DFT code", "energy_above_hull_meV_per_atom": 23, "magnetic_order": "none"}, "notes_on_the_results": {"notes": ["Part of Y 4d lies far down, among the s bands, which pull its lower mark down to −12.3 eV, and can pull its centre too, which comes out at −4.14 eV, so neither is given as a value.", "The remaining notes are on the crystal's structure and ground state.", "In r²SCAN, a gap as narrow as this crystal's is often half the real one, or less."]}, "run_times": {"this_property": ["Our DFT code, r²SCAN single point with density of states (12 atoms, 112 k-points, 686-point k-mesh for the density of states): 29 s on 16 vCPUs (AMD EPYC)."]}}